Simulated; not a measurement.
{"property": "XPS core-level shifts at a defect", "host": "zinc-blende InP", "formula": "InP", "space_group": "F-43m", "defect": "C on a site of P next to P on a site of In", "symbol": "C_P–P_In(-1)", "charge": -1, "series": ["Core-level shifts of C in zinc-blende InP", "Core-level shifts of the host's atoms around a guest on a site of P next to P on a site of In in zinc-blende InP"], "method": "Every value is calculated by DFT, and not measured, in the plane-wave PAW program VASP 6.6.1. The cell has 216 sites, on a lattice from r²SCAN in our DFT code, with one mean-value k-point, a cutoff of 410 eV and the PAW files C, In and P_GW. The In that gets a hole has In_d instead, whose d shell is in the valence, both with the hole and without, but not in the relaxation or the table of atoms. The start is the lowest state of this charge in an earlier search of many sites, shapes and spins, in r²SCAN and HSE06. Its relaxation is in the meta-GGA r²SCAN, as a closed shell. That state's bonds, charges and core levels are used to choose at most three atoms, within 5.5 Å of the defect. On that structure, r²SCAN, the screened hybrid HSE06 and the GGA PBEsol give each one's binding energy as the difference of two total energies (ΔSCF), without and with a whole core hole. Its electron leaves the cell, the valence electrons relax, and the atoms and the other core electrons are held. The hole has no spin, and there is no spin–orbit coupling. Such an energy holds a constant of the PAW file, so only its shift is given, from a reference in the same supercell. Our own code aligns each cell with the perfect one by its far atoms' core levels, and takes out the potential of a charged defect's images, as Kumagai and Oba's point charges (Phys. Rev. B 89, 195205) in the crystal's calculated static permittivity. Bader charges are from critic2, with the smooth valence density summed in the whole density's basins, so they can differ from all-electron ones. The warm-ups start from neutral atoms' density, which in a charged cell draws a harmless warning from VASP's mixer (BRMIX).", "definitions": "A positive shift is to a higher binding energy. It's that between two peaks of one sample, with one Fermi level, in the limit of few defects. A defect that moves the Fermi level also moves all the peaks together, which isn't counted. A charged defect's own potential is counted, with no screening by free carriers or by a nearby defect of the other sign. The initial-state part is from the Kohn–Sham core level in the ground state, and the screening part is the rest, which is negative where the electrons screen the hole better than at the reference. The final state is the one that an SCF with a closed shell reached, and there are no satellites, widths or intensities. Few atoms lie beside a dilute defect, so a shift doesn't show that its peak could be seen. A small v is a vacancy.", "lab_check": "This method missed its lab check, whose mark was a mean miss of 25%. On 36 shifts of a host's atom with one or two known bonds changed, r²SCAN's mean miss was 0.63 eV, or 56% of the measured shifts' mean size (59% in HSE06 and 52% in PBEsol). Of the 34 that were measured at 0.3 eV or more, it gave 33 the right sign and 1 almost no shift, but it gave the smaller shift of Si–H in silicon the wrong sign. All are lines of O, C, Si, Ge or As, so no metal's line was checked, and none was measured at a lone defect in a bulk crystal. They are of the same bond at a surface, at an interface or in a film, where its strain, screening and charge differ. Our shift was too large in 13 of the 14 where our defect was charged (mostly O–H), and too small in 15 of the 22 where it was neutral. On 6 shifts between two forms of a guest, mostly in heavily doped or implanted samples, r²SCAN's mean miss was 2.55 eV (89%), with every sign right. Most of that miss is from two shifts in SiO₂ between forms of opposite charge, which it made about 2.5 times too large.", "known_error": "In our tests in r²SCAN, a cell about twice as large moved 35 shifts at 16 charged defects by a mean 0.02 eV (1.5% of their mean size) and at most 0.08, and 12 shifts at 6 neutral ones by a mean 0.04 eV (6%) and at most 0.15, at a deep defect in silicon. A cutoff of 600 eV with harder PAW files for the light elements moved 20 shifts by a mean 0.01 eV (0.7%). Like atoms' core levels in the perfect cells differ by up to 0.04 eV, and mostly by under 0.01, so a shift of under 0.1 eV means little. Searching 61 defects again, with three times the random moves, found a lower state at 7 of their 183 stable charges (4%).", "notes": ["With one k-point, atoms that should be alike beside a deep defect in silicon can differ in their places and shifts, and the most shifted of them is the one given. This host's narrow gap probably gives it the same error.", "In our tests on a few gas molecules, the frozen core of this PAW file for P made P 2p shifts about 8% larger than all-electron ΔSCF's in PySCF."], "lines": [{"line": "C 1s", "atom": "C2", "which": "the defect's own C", "neighbours_in_r²SCAN": "1 P at 1.73 Å and 3 In at 2.32 Å", "Bader_charge_in_r²SCAN_e": -1.57, "against": "the line of C_P(-1) in the same crystal", "shift_eV": {"r²SCAN": 0.44, "HSE06": 0.4, "PBEsol": 0.38}, "agreement_between_methods": "The three methods agree on the sign. They span 0.06 eV, or 15% of their mean size.", "parts_in_r²SCAN_eV": {"initial_state": 0.3, "screening": 0.14}, "alignment_and_images_included_in_r²SCAN_eV": 0.0, "reference_sites_in_r²SCAN": [{"neighbours": "4 In at 2.23 Å", "Bader_charge_e": -1.15}]}, {"line": "P 2p", "atom": "P1", "which": "part of the defect itself, on no site of P's own or sharing one", "neighbours_in_r²SCAN": "1 C at 1.73 Å", "Bader_charge_in_r²SCAN_e": 0.88, "against": "the line of P in the perfect crystal", "shift_eV": {"r²SCAN": 1.12, "HSE06": 1.24, "PBEsol": 1.0}, "agreement_between_methods": "The three methods agree on the sign. They span 0.24 eV, or 21% of their mean size.", "parts_in_r²SCAN_eV": {"initial_state": 1.1, "screening": 0.02}, "alignment_and_images_included_in_r²SCAN_eV": -0.2, "reference_sites_in_r²SCAN": [{"neighbours": "4 In at 2.56 Å", "Bader_charge_e": -0.82}]}, {"line": "In 3d", "atom": "In5", "which": "the In whose bonds the defect changes most, or one of several such, which is on or near a site of its own, 2.3 Å from the nearest part of the defect", "neighbours_in_r²SCAN": "1 C at 2.32 Å and 3 P at 2.58 to 2.59 Å", "Bader_charge_in_r²SCAN_e": 0.9, "against": "the line of In in the perfect crystal", "shift_eV": {"r²SCAN": -0.13, "HSE06": -0.12, "PBEsol": -0.12}, "agreement_between_methods": "The three methods agree on the sign. They span 0.01 eV, or 8% of their mean size.", "parts_in_r²SCAN_eV": {"initial_state": -0.12, "screening": -0.01}, "alignment_and_images_included_in_r²SCAN_eV": -0.2, "reference_sites_in_r²SCAN": [{"neighbours": "4 P at 2.56 Å", "Bader_charge_e": 0.82}]}], "structure_in_r²SCAN": {"shape": "One P lies 0.74 Å from a 4-fold site of In, with 1 C at 1.73 Å, 3 P at 2.63 to 2.64 Å and 3 In at 3.35 to 3.36 Å. One C lies on a 4-fold site of P, with 1 P at 1.73 Å and 3 In at 2.32 Å. Those two atoms are 1.73 Å apart.", "largest_force_eV_per_Å": 0.02, "triplet_above_the_closed_shell_at_this_structure_and_k_point_eV": 0.71, "references": {"C_P(-1)": "One C lies on a 4-fold site of P, with 4 In at 2.23 Å."}, "primitive_cell_Å": ["2.9534 -2.9534 0.0000", "-2.9534 0.0000 -2.9533", "2.9534 2.9534 0.0000"], "supercell_matrix": [[-3, -6, -3], [-3, 0, 3], [-3, 0, -3]], "nearest_image_Å": 17.7}, "run_times": ["r²SCAN relaxation in VASP, with core levels and a triplet's single point, 2 runs (216 atoms): 1,358 to 1,667 s each on 16 vCPUs (AMD EPYC).", "r²SCAN relaxation of the perfect cell in VASP, with core levels (216 atoms): 463 s on 16 vCPUs (Intel Xeon).", "r²SCAN single point in VASP, and its Bader charges in critic2, 3 runs (216 atoms): 436 to 1,025 s each on 16 vCPUs (AMD EPYC).", "r²SCAN single points without a core hole and with each, in VASP, from a semilocal warm-up, 5 runs (216 atoms): 1,281 to 2,981 s each on 16 vCPUs (AMD EPYC).", "HSE06 single point without a core hole, in VASP, from a semilocal warm-up, 5 runs (216 atoms): 1,694 to 3,032 s each on 16 vCPUs (AMD EPYC, Intel Xeon).", "HSE06 single point with a core hole, in VASP, from a semilocal warm-up, 6 runs (216 atoms): 2,378 to 3,562 s each on 16 vCPUs (AMD EPYC, Intel Xeon).", "PBEsol single points without a core hole and with each, in VASP, from a semilocal warm-up, 5 runs (216 atoms): 484 to 1,475 s each on 16 vCPUs (AMD EPYC).", "PBEsol single point without a core hole, in VASP, from a semilocal warm-up (216 atoms): 196 s on 16 vCPUs (Intel Xeon)."]}